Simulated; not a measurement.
{"formula": "Ca2Pd4AgAs3", "space_group": "P-4m2", "property": "relaxed structure and formation energy", "method": {"name": "r²SCAN", "program": "dft", "known_error": "On compounds other than oxides and halides in our tests, it missed measured formation enthalpies by 0.06 eV per atom and volumes by 1.6% on average. Its competing phases and elements may have used any of our builds. Put on one zero, their energies agreed within 0.13 meV per atom in nine of ten, but about one magnetic run in fifty ended in another state."}, "notes": ["A learned potential took the relaxation's first steps, and DFT finished it. No distortion of lower symmetry was looked for, except any that an order of spins or orbitals brings, so the crystal may be unstable against one.", "The hull is built from a list of measured and predicted phases of these elements, in the same method. Most of those were relaxed by a learned potential and then loosely by DFT, which in a few left the potential's cell as it was.", "In our tests the cohesive energies of 22 transition metals missed by 0.4 eV per atom on average, and a compound carries its elements' errors in proportion.", "The states at the Fermi level are averaged over about 0.1 eV.", "A label such as Pd1 counts that element's sites, in the structure's order.", "Our list of phases has no other structure of this formula, so none was compared."], "values": {"formation_energy_eV_per_atom": -0.702, "energy_above_hull_meV_per_atom": 81, "cohesive_energy_eV_per_atom": 3.91, "band_gap_eV": 0.0, "states_at_fermi_level_per_eV_per_atom": 0.51, "unenhanced_sommerfeld_coefficient_mJ_per_K2_per_mol_of_atoms": 1.19, "density_g_per_cm3": 7.26, "volume_Å3_per_atom": 19.17, "magnetic_order": "none", "dimensions_of_bonding": 3, "is_polar": false, "nearest_neighbours_Å": {"Pd–As": 2.38, "Pd–Ag": 2.63, "Ca–Pd": 3.22}, "neighbours": {"Ca": "8 Pd (4 at 3.22 and 4 at 3.37 Å), 6 As (4 at 3.25 and 2 at 3.43 Å) and 2 Ag at 3.43 Å [CaAs₆ trigonal prism; 1 more As at 4.00 Å]", "Pd1 and Pd2": "4 As at 2.54 Å, 4 Pd at 3.01 Å and 4 Ca at 3.37 Å [PdAs₄ tetrahedron, angles 107 to 114°]", "Pd3": "3 As (1 at 2.38 and 2 at 2.63 Å), 2 Ag at 2.63 Å and 4 Ca at 3.22 Å", "Ag": "4 Pd at 2.63 Å, 4 As at 3.01 Å and 4 Ca at 3.43 Å", "As1": "4 Pd at 2.63 Å, 4 Ag at 3.01 Å and 4 Ca at 3.43 Å", "As2": "5 Pd (1 at 2.38 and 4 at 2.54 Å) and 4 Ca at 3.25 Å"}, "lowest_mixture_of_other_formulas": [{"formula": "CaPd3As2", "space_group": "C2/m", "share_of_atoms": 0.6, "formation_energy_eV_per_atom": -0.775, "structure_is_from": "Alexandria"}, {"formula": "CaPdAs", "space_group": "P-6m2", "share_of_atoms": 0.3, "formation_energy_eV_per_atom": -1.058, "structure_is_by_analogy": true}, {"formula": "Ag", "share_of_atoms": 0.1}], "energy_above_that_mixture_meV_per_atom": 81}, "structure": {"cell": {"a": 4.251, "c": 10.609}, "sites": [["Ca", "2g", 0, 0.5, 0.2463], ["Pd", "1a", 0, 0, 0], ["Pd", "1b", 0.5, 0.5, 0], ["Pd", "2g", 0, 0.5, 0.6453], ["Ag", "1c", 0.5, 0.5, 0.5], ["As", "1d", 0, 0, 0.5], ["As", "2g", 0, 0.5, 0.8692]], "relaxed_in": "r²SCAN", "before_relaxation": {"source": "a calculated one from the Alexandria database", "space_group": "P-4m2", "cell": {"a": 4.324, "c": 10.541}, "sites": [["Ca", "2g", 0, 0.5, 0.2466], ["Pd", "1a", 0, 0, 0], ["Pd", "1b", 0.5, 0.5, 0], ["Pd", "2g", 0, 0.5, 0.6447], ["Ag", "1c", 0.5, 0.5, 0.5], ["As", "1d", 0, 0, 0.5], ["As", "2g", 0, 0.5, 0.8717]]}}, "notes_on_the_results": {"notes": ["Through its 6 As, Ca shares faces with 2 Ca, edges with 2 Ca, 9 Pd and 2 Ag, and corners with 8 Ca (Ca–As–Ca 128 to 136°), 10 Pd and 4 Ag. Through their 4 As, Pd1 and Pd2 each share edges with 4 Ca and 4 Pd, and corners with 8 Ca and 8 Pd (Pd–As–Pd 114 to 123°). Through its 3 As, Pd3 shares edges with 5 Ca and 2 Ag, and corners with 2 Ca, 10 Pd (Pd–As–Pd 108 to 123°) and 4 Ag. Through its 4 As, Ag shares edges with 4 Ca, 4 Pd and 4 Ag, and corners with 8 Ca, 8 Pd and 4 Ag (Ag–As–Ag 180°).", "The formation energy is relative to fcc Ca, fcc Pd (ferromagnetic in r²SCAN, unlike the real metal; the moments lower that metal by about 10 meV per Pd atom), fcc Ag and black As (not its usual form).", "No lower state came from starting with parallel or opposed spins."]}, "run_times": {"relaxation_and_ground_state": ["The learned potential PET-MAD, first guess at the structure, which DFT may not use (10 atoms): 10 s on 4 vCPUs (AMD EPYC).", "r²SCAN single point, 9 runs (10 atoms): from 19 s (192 k-points, light settings) to 38 s (432 k-points) on 4 vCPUs (Intel Xeon), summing to 4.4 min.", "r²SCAN single point, 3 runs (20 atoms, spin-polarised, light settings): from 24 s (98 k-points) to 66 s (128 k-points) on 16 vCPUs (Intel Xeon), summing to 1.9 min.", "r²SCAN relaxation (10 atoms, 196 k-points, 6 steps): 49 s on 4 vCPUs (Intel Xeon).", "r²SCAN single point with band energies (10 atoms, 256 k-points, bands at 115 k-points): 17 s on 16 vCPUs (Intel Xeon).", "Together these used 57 vCPU-minutes."]}}